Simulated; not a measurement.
{"formula": "WPd6Pt", "space_group": "Amm2", "property": "electric field gradients and quadrupole couplings", "method": {"name": "r²SCAN", "program": "our DFT code", "known_error": "These runs use's own PAW data, which differ from the ground state's."}, "notes": ["The gradients are for atoms at rest. Vzz is the tensor's principal value of largest size. A coupling is the size of eQVzz/h, for the isotope's tabulated quadrupole moment Q (Stone, IAEA, INDC(NDS)-0833, 2021). A site's number counts its element's sites in the structure's order.", "Spin–orbit coupling is left out, which can move the gradients at and beside W and Pt. In our tests it moved some heavy elements' by next to nothing, and Bi's in Bi₂Se₃ by over half.", "We haven't compared a gradient at W and Pt with measurement, so the known error doesn't cover it."], "caution": "Some of these results are doubtful; see the notes after them.", "values": {"sites": {"W": {"Vzz_1e21_V_per_m2": -12.0, "asymmetry": 0.27}, "Pd1": {"Vzz_1e21_V_per_m2": 8.79, "asymmetry": 0.21, "isotope": "105Pd", "quadrupole_coupling_size_MHz": 140, "highest_NQR_line_MHz": 41.7}, "Pd2": {"Vzz_1e21_V_per_m2": 0.81, "asymmetry": 0.75, "isotope": "105Pd", "quadrupole_coupling_size_MHz": 13.0, "highest_NQR_line_MHz": 3.57}, "Pd3": {"Vzz_1e21_V_per_m2": 7.81, "asymmetry": 0.22, "isotope": "105Pd", "quadrupole_coupling_size_MHz": 125, "highest_NQR_line_MHz": 37.0}, "Pd4": {"Vzz_1e21_V_per_m2": 4.7, "asymmetry": 0.96, "isotope": "105Pd", "quadrupole_coupling_size_MHz": 74.9, "highest_NQR_line_MHz": 20.0}, "Pt": {"Vzz_1e21_V_per_m2": 6.93, "asymmetry": 0.94, "Vzz_axis": "along a"}}}, "structure": {"cell": {"a": 4.471, "b": 5.528, "c": 9.657}, "sites": [["W", "2a", 0, 0, 0], ["Pd", "2a", 0, 0, 0.4972], ["Pd", "2b", 0.5, 0, 0.3357], ["Pd", "4d", 0, 0.2489, 0.2472], ["Pd", "4e", 0.5, 0.2472, 0.0853], ["Pt", "2b", 0.5, 0, 0.8416]], "relaxed_in": "r²SCAN", "starting_structure": "a calculated one from the Alexandria database"}, "ground_state": {"method": "r²SCAN", "program": "our DFT code", "energy_above_hull_meV_per_atom": 82, "magnetic_order": "none"}, "notes_on_the_results": {"notes": ["By Löwdin's projections in our DFT code, Pt's d orbitals hold 8.91 electrons, and dxy + dx²−y² − (dxz + dyz)/2 − dz² is +0.14, with z along the axis of Vzz. These counts move charge from anions to cations, so they compare only between sites with like neighbours, and to about 0.03 electron. A positive imbalance makes Vzz more positive, but uneven p orbitals, which aren't counted, often outweigh it.", "The gradient at Pd1, Pd2, Pd3, Pd4 and Pt is what is left of large parts that cancel. In our repeats of gradients over 0.3 × 10²¹ V/m² that passed our other checks, our DFT code's and VASP's sizes differed by over a quarter at 3 of 36 sites of Pd.", "At W, Pd1, Pd2, Pd3 and Pd4, a coarser mesh of k-points may change the gradient by up to a quarter, or by 0.04 × 10²¹ V/m² where it is small.", "Where the asymmetry is near 1, Vzz's sign and axis say little."]}, "run_times": {"this_property": ["Our DFT code, r²SCAN single point with electric field gradients (8 atoms, 3,120 k-points): 2.3 min on 4 vCPUs (Intel Xeon).", "Our DFT code, r²SCAN single point with electric field gradients on a coarser k-mesh as a check (8 atoms, 1,536 k-points): 2.7 min on 4 vCPUs (Intel Xeon).", "Our DFT code, r²SCAN single point (8 atoms, 768 k-points): 1.9 min on 4 vCPUs (Intel Xeon).", "Together these used 27 vCPU-minutes."]}}